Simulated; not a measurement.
{"formula": "La2O2(SeO4)", "space_group": "C2/c", "property": "band gap under pressure", "method": {"name": "r²SCAN, from cells of slightly less and more volume with the shape and atoms relaxed, at 0 K", "program": "dft", "known_error": "In our tests of r²SCAN on nine mostly stiff crystals without moments, the gap's dE/d ln V was on average 1.0 eV from the measured one and its dE/dP 7 meV per GPa, though a soft crystal's error per GPa can be many times that."}, "notes": ["The remaining notes are on the crystal's structure and ground state.", "The gap in r²SCAN is typically 20 to 30% too narrow, by our tests."], "caution": "Some of these results are doubtful; see the notes after them.", "structure": {"cell": {"a": 14.557, "b": 4.386, "c": 8.491, "beta": 107.18}, "sites": [["La", "8f", 0.1708, 0.0065, 0.0853], ["Se", "4e", 0, 0.4542, 0.25], ["O", "8f", 0.001, 0.2301, 0.4067], ["O", "8f", 0.0985, 0.3397, 0.7982], ["O", "8f", 0.2463, 0.4811, 0.6232]], "relaxed_in": "r²SCAN", "starting_structure": "a calculated one from the Open Quantum Materials Database"}, "values": {"gap_slope_with_pressure_meV_per_GPa": 1.8, "gap_slope_with_log_volume_eV": -0.2, "least_direct_gap_slope_with_log_volume_eV": -0.16, "hydrostatic_bulk_modulus_GPa": 109}, "ground_state": {"method": "r²SCAN", "program": "dft", "energy_above_hull_meV_per_atom": 0, "band_gap_eV": 4.11, "magnetic_order": "none"}, "notes_on_the_results": {"notes": ["With 2% less and more volume (steps of 0.02 in ln V), and the shape and atoms relaxed, the pressure changes by +2.30 and −2.08 GPa, which is a bulk modulus of 109 GPa. Each 1% of volume changes a by 0.35%, b by 0.31% and c by 0.34%, and the angles too.", "The r²SCAN gap changes by +6 meV when squeezed and by −2 meV when stretched, so dE/d ln V is −0.20 eV and dE/dP is 1.8 meV per GPa. The two sides differ, so that slope is rough.", "The least direct gap changes by +5 meV when squeezed and by −2 meV when stretched, so its dE/d ln V is −0.16 eV and its dE/dP is 1.5 meV per GPa. The two sides differ, so that slope is rough.", "A slope of under 1 eV in the volume is within the method's error, so even its sign is unsure."]}, "run_times": {"this_property": ["r²SCAN relaxation in a fixed cell, 7 runs (18 atoms, 144 k-points): from 10 s (1 step) to 27 s (5 steps) on 16 vCPUs (AMD EPYC), summing to 2.4 min.", "r²SCAN single point with band energies, 3 runs (18 atoms, 36 k-points, bands at 46 k-points): 7 to 10 s each on 16 vCPUs (AMD EPYC), summing to 26 s.", "Together these used 45 vCPU-minutes."]}}